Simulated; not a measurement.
{"material": "amorphous Al₀.₈Ge₀.₂O₁.₆ on 4H-SiC", "family": "amorphous insulators on GaN and silicon carbide", "design": {"channel": "4H-SiC", "host": "Al", "guest": "Ge", "share": 0.2, "nitrogen": 0}, "what": "one cell of amorphous Al₀.₈Ge₀.₂O₁.₆", "formula": "Al36Ge9O72", "method": "Quenched from the melt with the learned potential PET-MAD, which also gave the vibrations, and relaxed with its cell in r²SCAN (our DFT code). The gap with vibrations is from one snapshot, so its difference from the gap at rest is noisy. A gap is at Γ. It passes over one filled level for every 20 anions, and up to as many empty ones that are spread over fewer than ten atoms. Our DFT code is version 0.2.0, and VASP is version 6.6.1, in our patched build r10. PET-MAD gives forces in two ways, as the gradient of its energy and by a quicker direct prediction, which needn't agree with it. This cell was quenched with the gradient, and the glasses in the method's own check against measurements with the direct forces. The optical permittivity is from r²SCAN in VASP.", "check_against_measurements": {"summary": "Barriers for holes were compared with 18 photoemission values from three groups, mostly of simple oxides on GaN. A change of insulator within one group's values was 0.63 eV off, against 1.03 eV for predicting no change, but among the metal oxides alone it was hardly better than predicting no change. Barriers for electrons failed the same check (1.6 eV off, no better than no change), and oxynitrides, the interface's own dipole and the other properties are unchecked.", "properties": {"barrier for holes": {"bar": "missed, with an error in a change of 0.63 eV, where 0.5 was allowed and predicting no change gives 1.03", "least_change_taken_as_resolved": "0.65 eV"}}, "failed": {"barrier for electrons": "an error in a change of 1.63 eV, against a bar of 0.50 and 1.60 for predicting no change"}}, "known_limit": "Against 12 measured cases on GaN and SiC, ten of this method's conduction edges were within about 0.8 eV, as often high as low. MgO's was about 3 eV too low, and that of an oxide of Al and Ti 1.5 eV too high. So a change in the barrier for electrons between insulators was no better than predicting none.", "caveats": ["By our own rule, a cell is partly crystallised if its cations' strongest Bragg peak is over half a perfect crystal's. Glassy ones have 0.15 to 0.4 of it, and some lie between.", "The hybrid's gaps of these glasses can miss those of real films by about 2 eV either way. Silica's is 9.9 eV against a measured 8.9 (Afanas'ev and Stesmans, 2000), and MgO's barriers on GaN are 2.3 eV for holes and 0.1 for electrons, against a measured 1.2 and 2.8 (Supardan and colleagues, 2019)."], "quench_ps": 14.1, "partly_crystallised": false, "density_g_cm3": 3.436, "optical_permittivity_zz": 2.832, "gap_ev": {"r2scan": 3.999, "hse06": 5.146, "dielectric_dependent_pbe0": 6.967, "dielectric_dependent_pbe0_with_vibrations": 6.717}, "cations": {"Al": {"anions_around": 4.583, "median_bond_angstrom": 1.811}, "Ge": {"anions_around": 4.333, "median_bond_angstrom": 1.788}}, "largest_force_left_ev_angstrom": 0.023, "structure_from_learned_potential": {"lattice_angstrom": [[11.096, 0.0, 0.0], [0.0, 11.096, 0.0], [0.0, 0.0, 11.096]], "sites_fractional": [["O", 0.2253, 0.224, 0.6662], ["O", 0.3884, 0.5507, 0.019], ["O", 0.0437, 0.6152, 0.1824], ["O", 0.6003, 0.0892, 0.6956], ["Al", 0.1699, 0.3787, 0.6851], ["Al", 0.9882, 0.993, 0.796], ["Al", 0.5027, 0.9862, 0.6204], ["Al", 0.319, 0.4339, 0.4154], ["O", 0.2011, 0.9087, 0.3015], ["O", 0.4814, 0.469, 0.3982], ["O", 0.5143, 0.0055, 0.4699], ["Al", 0.4193, 0.2126, 0.2694], ["Ge", 0.5943, 0.997, 0.3384], ["O", 0.5304, 0.615, 0.2082], ["Al", 0.7374, 0.2993, 0.8529], ["Al", 0.6777, 0.6646, 0.5768], ["Al", 0.4607, 0.9137, 0.9927], ["O", 0.5757, 0.8561, 0.2547], ["O", 0.2478, 0.8064, 0.6074], ["Al", 0.6957, 0.7786, 0.3322], ["O", 0.0129, 0.9244, 0.4806], ["Al", 0.476, 0.6186, 0.4521], ["O", 0.2312, 0.1483, 0.8973], ["Al", 0.1095, 0.5079, 0.9387], ["O", 0.4463, 0.3524, 0.1975], ["O", 0.1149, 0.3757, 0.8469], ["Al", 0.8776, 0.1598, 0.9812], ["Ge", 0.8947, 0.6828, 0.1575], ["O", 0.988, 0.1378, 0.8584], ["O", 0.803, 0.4473, 0.8238], ["O", 0.7641, 0.1235, 0.8744], ["O", 0.037, 0.7265, 0.6955], ["O", 0.7954, 0.2975, 0.0114], ["Al", 0.8741, 0.7402, 0.6801], ["O", 0.0218, 0.398, 0.3203], ["O", 0.2622, 0.4736, 0.2677], ["O", 0.4711, 0.7567, 0.0418], ["O", 0.3837, 0.9286, 0.1422], ["O", 0.1793, 0.6556, 0.9186], ["Al", 0.7491, 0.4121, 0.1094], ["Al", 0.1102, 0.4758, 0.2222], ["Al", 0.8461, 0.4295, 0.6547], ["O", 0.5857, 0.2561, 0.8807], ["Ge", 0.3652, 0.8288, 0.7338], ["O", 0.8358, 0.5445, 0.0793], ["O", 0.3355, 0.86, 0.8933], ["O", 0.7422, 0.9319, 0.3818], ["O", 0.1878, 0.3815, 0.508], ["Al", 0.0988, 0.2355, 0.9243], ["O", 0.0101, 0.4026, 0.6337], ["Al", 0.5072, 0.3812, 0.9353], ["Al", 0.7635, 0.2993, 0.3711], ["Ge", 0.7014, 0.1762, 0.5974], ["O", 0.6485, 0.2344, 0.4625], ["O", 0.8519, 0.3719, 0.4867], ["O", 0.0048, 0.8225, 0.1915], ["O", 0.3684, 0.0035, 0.7058], ["O", 0.9188, 0.9099, 0.6797], ["Al", 0.8431, 0.9386, 0.5256], ["Al", 0.0904, 0.8656, 0.6213], ["O", 0.1285, 0.9855, 0.7211], ["Al", 0.5489, 0.4613, 0.2566], ["O", 0.3413, 0.2629, 0.3994], ["Al", 0.9857, 0.9153, 0.0621], ["O", 0.3941, 0.7432, 0.3742], ["O", 0.5316, 0.4809, 0.8194], ["O", 0.1632, 0.4407, 0.0726], ["O", 0.0041, 0.8734, 0.9042], ["Al", 0.5436, 0.6068, 0.0474], ["O", 0.6987, 0.4011, 0.2618], ["O", 0.27, 0.7238, 0.152], ["O", 0.5343, 0.5947, 0.6097], ["Al", 0.2266, 0.2133, 0.5038], ["Al", 0.6078, 0.0894, 0.8705], ["O", 0.2385, 0.0538, 0.4846], ["O", 0.3246, 0.5764, 0.5076], ["Al", 0.9662, 0.1605, 0.1933], ["O", 0.3039, 0.4544, 0.7168], ["O", 0.3787, 0.6763, 0.7952], ["O", 0.8122, 0.6904, 0.2862], ["O", 0.6234, 0.6799, 0.4307], ["O", 0.9754, 0.5916, 0.9057], ["Al", 0.0482, 0.7255, 0.8574], ["Al", 0.2674, 0.7177, 0.47], ["Ge", 0.2398, 0.999, 0.1711], ["Al", 0.2441, 0.0905, 0.7465], ["Al", 0.8116, 0.5813, 0.9101], ["Al", 0.3248, 0.4325, 0.1122], ["O", 0.771, 0.7978, 0.5701], ["O", 0.8978, 0.0461, 0.0916], ["O", 0.8525, 0.2099, 0.2821], ["Ge", 0.1401, 0.7522, 0.2429], ["Al", 0.7235, 0.8016, 0.94], ["O", 0.0629, 0.1943, 0.4735], ["O", 0.8408, 0.8004, 0.0537], ["Al", 0.3252, 0.6991, 0.9705], ["O", 0.5467, 0.1184, 0.2542], ["O", 0.1336, 0.7029, 0.3919], ["O", 0.8118, 0.7318, 0.8236], ["O", 0.4647, 0.072, 0.9526], ["O", 0.8209, 0.0867, 0.5628], ["Al", 0.4291, 0.7709, 0.2133], ["Ge", 0.0152, 0.3499, 0.4708], ["O", 0.3688, 0.325, 0.9886], ["O", 0.0169, 0.2372, 0.0601], ["O", 0.7525, 0.2943, 0.6892], ["Ge", 0.4296, 0.5435, 0.7222], ["O", 0.8083, 0.5867, 0.6279], ["O", 0.6191, 0.9216, 0.9249], ["Al", 0.3519, 0.1704, 0.998], ["Ge", 0.1094, 0.0277, 0.4022], ["O", 0.6029, 0.449, 0.0502], ["O", 0.6675, 0.6552, 0.9618], ["O", 0.3107, 0.149, 0.1558], ["O", 0.0931, 0.096, 0.2608], ["O", 0.1396, 0.9712, 0.0578], ["O", 0.5086, 0.8346, 0.6643]]}, "structure_after_r2scan": {"lattice_angstrom": [[11.01, 0.321, 0.122], [0.321, 11.208, 0.068], [0.122, 0.068, 10.887]], "sites_fractional": [["O", 0.2237, 0.236, 0.6672], ["O", 0.3952, 0.546, 0.0029], ["O", 0.0442, 0.5998, 0.1641], ["O", 0.607, 0.0822, 0.6922], ["Al", 0.1525, 0.3867, 0.6816], ["Al", 0.9586, 0.0091, 0.8136], ["Al", 0.5062, 0.9862, 0.6178], ["Al", 0.3114, 0.4106, 0.3884], ["O", 0.2332, 0.9118, 0.3233], ["O", 0.4566, 0.4763, 0.3991], ["O", 0.5186, 0.0024, 0.4631], ["Al", 0.4323, 0.2054, 0.2613], ["Ge", 0.6037, 0.9816, 0.3297], ["O", 0.536, 0.605, 0.1957], ["Al", 0.7479, 0.3075, 0.8496], ["Al", 0.6536, 0.6956, 0.602], ["Al", 0.4631, 0.9068, 0.9881], ["O", 0.5872, 0.8389, 0.2554], ["O", 0.2438, 0.8233, 0.6094], ["Al", 0.7097, 0.7643, 0.3402], ["O", 0.018, 0.9214, 0.485], ["Al", 0.4809, 0.6154, 0.4703], ["O", 0.2253, 0.1581, 0.899], ["Al", 0.1352, 0.5159, 0.8916], ["O", 0.4536, 0.3506, 0.1977], ["O", 0.0834, 0.3696, 0.8363], ["Al", 0.8587, 0.1354, 0.9963], ["Ge", 0.886, 0.6508, 0.1597], ["O", 0.983, 0.1483, 0.892], ["O", 0.7999, 0.4491, 0.8167], ["O", 0.7824, 0.0642, 0.883], ["O", 0.0334, 0.7412, 0.7011], ["O", 0.8001, 0.282, 0.0074], ["Al", 0.8703, 0.749, 0.6828], ["O", 0.0086, 0.4219, 0.3105], ["O", 0.2461, 0.447, 0.2432], ["O", 0.4741, 0.748, 0.0336], ["O", 0.4014, 0.9183, 0.1476], ["O", 0.1707, 0.6789, 0.9228], ["Al", 0.7423, 0.3994, 0.1028], ["Al", 0.0966, 0.4329, 0.1759], ["Al", 0.8361, 0.4481, 0.6488], ["O", 0.6083, 0.2406, 0.8748], ["Ge", 0.3637, 0.8334, 0.7328], ["O", 0.8339, 0.5232, 0.075], ["O", 0.3363, 0.8658, 0.8936], ["O", 0.754, 0.9178, 0.373], ["O", 0.203, 0.396, 0.5085], ["Al", 0.091, 0.251, 0.94], ["O", 0.001, 0.4329, 0.6182], ["Al", 0.5063, 0.3665, 0.9088], ["Al", 0.7541, 0.312, 0.3765], ["Ge", 0.6989, 0.1821, 0.5964], ["O", 0.635, 0.2612, 0.4736], ["O", 0.833, 0.3962, 0.485], ["O", 0.0271, 0.8235, 0.1935], ["O", 0.3669, 0.0045, 0.7035], ["O", 0.9096, 0.9287, 0.6844], ["Al", 0.8423, 0.9432, 0.5234], ["Al", 0.0812, 0.8815, 0.6396], ["O", 0.1111, 0.0011, 0.7381], ["Al", 0.5377, 0.4619, 0.2609], ["O", 0.3402, 0.2486, 0.3908], ["Al", 0.0239, 0.9317, 0.0785], ["O", 0.3974, 0.7272, 0.3752], ["O", 0.4706, 0.4258, 0.7679], ["O", 0.1804, 0.4474, 0.0319], ["O", 0.9943, 0.8887, 0.9258], ["Al", 0.5466, 0.597, 0.029], ["O", 0.6874, 0.4032, 0.2566], ["O", 0.2791, 0.7165, 0.1484], ["O", 0.539, 0.5916, 0.6252], ["Al", 0.2156, 0.2233, 0.503], ["Al", 0.6176, 0.0731, 0.867], ["O", 0.2229, 0.0644, 0.5116], ["O", 0.3328, 0.6014, 0.5564], ["Al", 0.982, 0.1791, 0.2126], ["O", 0.2351, 0.5007, 0.7519], ["O", 0.3799, 0.681, 0.7972], ["O", 0.8283, 0.6634, 0.3053], ["O", 0.6252, 0.6811, 0.4434], ["O", 0.983, 0.5857, 0.8963], ["Al", 0.0258, 0.7364, 0.8702], ["Al", 0.2669, 0.7263, 0.4748], ["Ge", 0.261, 0.9957, 0.1858], ["Al", 0.2326, 0.0967, 0.7441], ["Al", 0.8229, 0.5764, 0.904], ["Al", 0.3301, 0.4285, 0.0938], ["O", 0.7606, 0.8166, 0.5817], ["O", 0.9248, 0.0592, 0.1181], ["O", 0.8511, 0.2304, 0.2819], ["Ge", 0.139, 0.7137, 0.23], ["Al", 0.7249, 0.7914, 0.9512], ["O", 0.0554, 0.2287, 0.4721], ["O", 0.8194, 0.7731, 0.0793], ["Al", 0.3209, 0.7026, 0.9693], ["O", 0.5659, 0.1105, 0.2467], ["O", 0.1465, 0.6877, 0.3866], ["O", 0.8369, 0.7445, 0.8404], ["O", 0.4684, 0.0663, 0.9457], ["O", 0.8105, 0.0936, 0.5272], ["Al", 0.4403, 0.7582, 0.2119], ["Ge", 0.9994, 0.376, 0.4611], ["O", 0.3826, 0.3113, 0.9876], ["O", 0.0516, 0.2793, 0.1035], ["O", 0.7733, 0.2815, 0.6908], ["Ge", 0.3902, 0.5499, 0.7063], ["O", 0.7961, 0.609, 0.6447], ["O", 0.6185, 0.9086, 0.9231], ["Al", 0.3497, 0.1634, 0.9936], ["Ge", 0.1274, 0.0079, 0.4084], ["O", 0.6091, 0.4379, 0.0132], ["O", 0.6706, 0.6458, 0.9389], ["O", 0.3244, 0.1425, 0.1583], ["O", 0.1035, 0.0942, 0.2764], ["O", 0.1696, 0.9811, 0.0634], ["O", 0.5166, 0.831, 0.6603]]}, "run_times": ["r²SCAN and HSE06 on the channel's crystal in our DFT code (8 atoms): 8 s on 16 vCPUs (Intel Xeon).", "melt and quench of the insulator on the channel with PET-MAD, 10 runs (297 atoms): 915 to 1,976 s each on 16 vCPUs (AMD EPYC, Intel Xeon).", "r²SCAN relaxation of the stack in our DFT code, 10 runs (393 atoms): 153 to 537 s each on 16 vCPUs (AMD EPYC, Intel Xeon).", "melt, quench and vibrations of the glass with PET-MAD, on its energy's gradient, 6 runs (117 atoms): 3,536 to 3,741 s each on 4 vCPUs (AMD EPYC).", "r²SCAN relaxation of the glass in our DFT code, 6 runs (117 atoms): 115 to 601 s each on 16 vCPUs (AMD EPYC, Intel Xeon).", "levels of the glass in our DFT code, once with HSE06 and twice with dielectric-dependent PBE0, 6 runs (117 atoms): 158 to 299 s each on 16 vCPUs (AMD EPYC, Intel Xeon)."]}